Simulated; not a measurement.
{"material": "amorphous Si₅₆Ti₂₁Ca₁₃B₁₀ oxide", "nominal_atomic_percent": {"B": 3.55, "Ca": 4.61, "O": 64.54, "Si": 19.86, "Ti": 7.45}, "how_its_cells_were_made": "The learned potential PET-MAD-S 1.6 cooled 6 melts of about 101 atoms (starting temperature 4100 to 4400 K) at 110 to 120 K/ps, with its pressure corrected to DFT's, to 45% of their starting temperature, and then to 300 K in a few ps. VASP, in r²SCAN+rVV10 without spin, then relaxed each glass's atoms and volume at 0 K. Springs kept the hot anions from pairing. So fast a quench leaves more disorder than a real glass has, and the composition may really crystallise or unmix.", "cell": "Number 5 of 6. One cell's values scatter about the glass's.", "atoms_in_the_cell": {"B": 4, "Ca": 4, "O": 64, "Si": 20, "Ti": 7}, "structure": {"method": "A learned potential's quench, last relaxed in r²SCAN+rVV10 by our DFT code.", "cubic_cell_side_angstrom": 11.333, "positions_angstrom": {"B": [[5.88, 2.3, 6.3], [6.22, 1.34, 8.58], [1.96, 7.75, 10.74], [9.46, 10.23, 6.63]], "Ca": [[3.66, 3.24, 0.77], [10.51, 1.22, 8.82], [10.72, 5.8, 4.9], [9.87, 6.91, 1.87]], "O": [[6.68, 0.41, 2.4], [9.4, 3.78, 5.26], [1.15, 0.62, 2.07], [8.71, 1.95, 10.68], [9.95, 9.03, 0.39], [6.66, 0.07, 8.86], [4.9, 2.72, 5.46], [2.63, 1.42, 11.33], [2.65, 10.07, 3.27], [6.46, 5.21, 2.11], [4.82, 8.37, 7.85], [8.25, 4.14, 7.67], [8.89, 6.18, 9.18], [9.74, 2.73, 1.64], [6.67, 6.47, 7.83], [7.33, 8.27, 5.03], [8.01, 6.67, 0.31], [9.64, 1.35, 4.17], [5.55, 1.61, 7.43], [1.21, 4.65, 5.52], [0.84, 5.8, 8.58], [0.57, 2.05, 5.83], [4.8, 2.24, 2.83], [6.39, 2.47, 0.75], [7.65, 4.34, 10.66], [10.95, 3.34, 9.19], [10.58, 10.87, 7.06], [3.06, 7.16, 11.29], [8.96, 10.58, 9.86], [5.46, 7.13, 10.13], [2.58, 2.51, 4.31], [8.69, 6.42, 6.43], [3.43, 5.85, 9.01], [9.42, 1.76, 6.98], [8.35, 9.99, 7.37], [3.71, 9.29, 5.59], [6.39, 2.35, 9.49], [0.33, 9.5, 2.27], [2.66, 4.37, 2.38], [8.99, 4.91, 3.0], [7.31, 9.92, 0.44], [7.35, 2.96, 3.18], [0.24, 3.32, 3.49], [2.58, 7.29, 6.95], [5.24, 9.7, 3.44], [9.74, 7.64, 4.0], [0.34, 5.97, 2.62], [4.98, 6.95, 5.72], [0.94, 10.54, 11.21], [8.2, 9.46, 2.95], [7.16, 2.56, 5.97], [1.93, 8.0, 9.39], [9.39, 9.96, 5.28], [4.13, 0.4, 4.66], [5.98, 7.97, 1.62], [0.88, 7.95, 0.2], [11.27, 1.51, 11.18], [1.39, 4.29, 0.03], [4.75, 5.19, 0.08], [6.89, 5.23, 4.65], [7.09, 8.79, 9.17], [9.43, 0.12, 1.02], [0.52, 11.02, 4.47], [10.19, 5.32, 11.22]], "Si": [[8.83, 10.22, 0.15], [3.94, 10.18, 4.24], [9.8, 1.61, 0.54], [0.21, 9.33, 0.67], [4.08, 6.24, 10.43], [6.35, 1.95, 2.33], [8.24, 5.74, 7.79], [7.29, 2.76, 10.75], [2.14, 6.71, 8.39], [6.0, 7.72, 8.71], [4.07, 1.97, 4.31], [8.71, 5.57, 10.68], [1.3, 0.73, 0.44], [3.99, 7.98, 6.47], [1.16, 10.66, 3.07], [7.74, 10.22, 8.83], [7.42, 4.63, 3.25], [8.73, 8.8, 4.34], [1.25, 3.23, 4.88], [8.61, 3.05, 6.48]], "Ti": [[6.6, 9.83, 2.22], [6.21, 6.47, 0.85], [1.04, 4.51, 1.95], [6.8, 6.7, 5.66], [9.71, 2.99, 3.5], [0.24, 4.68, 10.0], [10.75, 0.73, 5.51]]}}, "density": {"method": "The volume that VASP's r²SCAN+rVV10 gave after the learned potential's quench.", "known_error": "It was 4% from the measured density (root mean square) in 45 oxide glasses and dense films.", "g_per_cm3": 2.42}, "thermal_conductivity": {"method": "Calculated by the harmonic theory of Allen and Feldman, in r²SCAN+rVV10 without spin, by our plane-wave PAW DFT code. That relaxed the cell's atoms again at its volume, to 0.003 eV/Å, and found its force constants by perturbation theory, at 500 eV and Γ. They were interpolated to 4×4×4 wavevectors, with the long-ranged forces of the Born charges. A mode's diffusivity sums its couplings to the others by the heat flux, and we gave that sum's delta function a Gaussian's standard deviation of 1.4 meV, which is four spacings of the lower half of the modes. The modes have Bose–Einstein statistics, and the structure is frozen at every temperature. Anharmonicity, the long free paths of sound waves, any electrons' heat and a film's interfaces are left out.", "known_error": "It usually reads low, and it failed its check on films. For about 55 bulk oxide glasses at room temperature, it gave a median 0.8 of the measured value, and 0.65 to 1.1 for eight in ten. About a quarter of those were measured as diffusivities, which we multiplied by our own heat capacities. For 19 oxide and nitride films the median was 0.8 too, but that range was 0.5 to 1.6, and it predicted the changes between one laboratory's films no better than assuming none. In–Zn and In–Ga–Zn oxides read 0.45 to 0.75, and no oxide of Hf or Zr could be checked. Other temperatures are nearly unchecked, and the cold values can be much lower still, as Si₃N₄'s was at 100 K.", "cautions": ["Some of these results are doubtful; see the notes after them."], "at_300_k_w_per_m_k": 0.721, "along_x_y_and_z_at_300_k_w_per_m_k": [0.733, 0.703, 0.727], "by_temperature_w_per_m_k": {"100 K": 0.377, "150 K": 0.512, "200 K": 0.605, "250 K": 0.671, "300 K": 0.721, "400 K": 0.789, "500 K": 0.832, "600 K": 0.86}, "notes_on_the_results": {"cautions": ["In this cell, some interpolated modes away from Γ are imaginary, and are left out."]}}, "dielectric_response": {"method": "Perturbation theory in r²SCAN+rVV10 by our DFT code, on a shifted 2×2×2 mesh, with the ions' part from the harmonic modes at Γ. One soft mode can dominate that part in a cell.", "known_error": "These weren't themselves checked against measurements. In 356 oxide cells both constants were a median 2% above those of a method in VASP, whose static constant erred by about 25% against measured oxides. That one was 1.6 to 1.8 times too high for five of nine films with much La or Zr, and only 0.4 to 0.6 of the four highest measured constants, those of Nb₂O₅, SrTa₂O₆, LaLuO₃ and a bismuth borate.", "electronic_dielectric_constant": 2.54, "static_dielectric_constant": 5.97, "mean_born_charges_e": {"B": 2.26, "Ca": 2.41, "O": -1.75, "Si": 3.32, "Ti": 3.82}}, "run_times": ["r²SCAN+rVV10 relaxation, perturbation theory with a field and Allen–Feldman sums in our DFT code (99 atoms): 434 s on 16 vCPUs (AMD EPYC)."]}